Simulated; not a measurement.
{"formula": "NbPtCu4", "space_group": "F-43m", "property": "electric field gradients and quadrupole couplings", "method": {"name": "r²SCAN", "program": "dft", "known_error": "In our tests on 74 crystals, 83 quadrupole couplings of various elements lay typically 10% from the measured ones, and within 25% four times in five, though small ones can be far off."}, "notes": ["The gradients are for atoms at rest. Vzz is the tensor's principal value of largest size. A coupling is the size of eQVzz/h, for the isotope's tabulated quadrupole moment Q (Stone, IAEA, INDC(NDS)-0833, 2021).", "Spin–orbit coupling is left out, which can move the gradients at and beside Pt. In our tests it moved some heavy elements' by next to nothing, and Bi's in Bi₂Se₃ by over half."], "values": {"sites": {"Nb": {"Vzz_1e21_V_per_m2": 0.0}, "Pt": {"Vzz_1e21_V_per_m2": 0.0}, "Cu": {"Vzz_1e21_V_per_m2": -4.28, "asymmetry": 0.0, "Vzz_axis": "along ⟨111⟩", "isotope": "63Cu", "quadrupole_coupling_size_MHz": 22.7, "highest_NQR_line_MHz": 11.4}}}, "structure": {"cell": {"a": 6.756}, "sites": [["Nb", "4a", 0, 0, 0], ["Pt", "4c", 0.25, 0.25, 0.25], ["Cu", "16e", 0.6248, 0.6248, 0.6248]], "relaxed_in": "r²SCAN", "starting_structure": "a calculated one from the Alexandria database"}, "ground_state": {"method": "r²SCAN", "program": "dft", "energy_above_hull_meV_per_atom": 45, "magnetic_order": "none"}, "notes_on_the_results": {"notes": ["Among the atoms of Cu, Vzz lies along 4 different directions.", "By Löwdin's projections, Cu's d orbitals hold 9.73 electrons, and dxy + dx²−y² − (dxz + dyz)/2 − dz² is −0.05, with z along the axis of Vzz. These counts move charge from anions to cations, so they compare only between sites with like neighbours, and to about 0.03 electron. A positive imbalance makes Vzz more positive, but uneven p orbitals, which aren't counted, often outweigh it."]}, "run_times": {"this_property": ["r²SCAN single point with electric field gradients, 2 runs (6 atoms): 15 s (13×13×13 k-mesh) and 26 s (17×17×17 k-mesh) on 4 vCPUs (AMD EPYC).", "r²SCAN single point (6 atoms, 11×11×11 k-mesh): 15 s on 4 vCPUs (AMD EPYC).", "Together these used 3.7 vCPU-minutes."]}}